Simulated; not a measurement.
{"formula": "CsLi3(NO3)4", "space_group": "R32", "property": "orbital make-up of the electronic states", "method": {"name": "r²SCAN, with Löwdin's projections of the states", "program": "our DFT code", "known_error": "In our tests on 61 crystals, our DFT code and VASP agreed within 0.05 eV on a centre and 1 point on a share nine times in ten, but another choice of orbitals often changes a share by 10 to 60% of itself, and typically moves a centre by 0.1 eV, or by 0.3 for an early metal's d and 0.7 for a metal's p."}, "notes": ["Our DFT code projects the states on free atoms' orbitals, made orthogonal by Löwdin's method, and our own script averages over energy, so counts and shares are approximate.", "A shell's centre is the mean energy of the middle 80% of its filled states, over all its element's atoms, and its marks are the means around their 10% and 90% points. Its count includes its share of the bonds, so a formally empty shell has one too.", "What a shell has below the lowest energy that is counted, as in the 2s bands of N, O and F, is left out, so its count can be short.", "Energies are from the valence-band top, and states are counted down to −12 eV, or −17 for Cs 5p. A shell may have gaps between its marks, so its centre is a mean and needn't be a level. Weight in a distant band can pull a mark far out, and the centre too.", "The shares of the highest filled and the lowest empty state are means over any states that are degenerate with them. Those within 0.3 eV can differ, since a flatter band nearby can outweigh that state.", "The rest of the states lies in shells that aren't named, such as most elements' outer s, or in no orbital, as between the atoms. Most metals' empty p shells aren't projected on, so their neighbours' counts and shares take in part of that weight.", "The empty d shell of Cs isn't projected on, so the other atoms' shares take in part of that weight.", "These states are calculated without spin–orbit coupling, which would split Cs 5p.", "The remaining notes are on the crystal's structure and ground state.", "The gap in r²SCAN is typically 20 to 30% too narrow, by our tests."], "structure": {"cell": {"a": 9.772, "c": 8.892}, "sites": [["Cs", "3a", 0, 0, 0], ["Li", "9d", 0.5363, 0, 0], ["N", "3b", 0, 0, 0.5], ["N", "9e", 0.4611, 0, 0.5], ["O", "9e", 0.5909, 0, 0.5], ["O", "9e", 0.8716, 0, 0.5], ["O", "18f", 0.0087, 0.2194, 0.7772]], "relaxed_in": "r²SCAN", "starting_structure": "a calculated one from the Alexandria database"}, "values": {"filled_shells": {"Cs 5p": {"electrons_per_atom": 6.0, "centre_eV": -6.21, "lower_mark_eV": -7.6, "upper_mark_eV": -5.1}, "N 2p": {"electrons_per_atom": 1.8, "centre_eV": -8.23, "lower_mark_eV": -9.0, "upper_mark_eV": -7.2}, "O 2p": {"electrons_per_atom": 4.5, "centre_eV": -3.46, "lower_mark_eV": -8.7, "upper_mark_eV": -0.8}}, "shares_within_0.3_eV_of_the_valence_band_top_percent": {"O 2p": 99, "the rest": 1}, "shares_within_0.3_eV_of_the_conduction_band_bottom_percent": {"O 2p": 54, "N 2p": 39, "the rest": 7}, "shares_of_the_highest_filled_state_percent": {"O 2p": 99, "the rest": 1}, "shares_of_the_lowest_empty_state_percent": {"O 2p": 53, "N 2p": 40, "the rest": 7}}, "ground_state": {"method": "r²SCAN", "program": "our DFT code", "energy_above_hull_meV_per_atom": 70, "magnetic_order": "none"}, "notes_on_the_results": {"notes": ["The highest energy at which Cs 5p holds most of the states is −5.89 eV, and the next band begins 2.75 eV above that."]}, "run_times": {"this_property": ["Our DFT code, r²SCAN single point with density of states (20 atoms, 4×4×4 k-mesh, 9×9×9 k-mesh for the density of states): 22 s on 16 vCPUs (Intel Xeon)."]}}